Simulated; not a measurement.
{"formula": "FeS", "space_group": "P4/nmm", "property": "band gap", "method": {"name": "HSE06, without phonons or spin–orbit coupling", "program": "The DFT code for HSE06 without symmetry, with its own PAW data, and the DFT code for the rest", "known_error": "In our tests on 44 magnetic insulators of 3d metals, HSE06 missed the measured gap, mostly an edge of absorption, by 0.7 eV on average, and was usually too wide."}, "notes": ["Whether the gap is direct is judged in the zone of the magnetic cell, which is twice as large as the crystal's primitive cell and folds its bands.", "HSE06 can open a false gap in a magnetic chalcogenide, pnictide or intermetallic compound of V, Cr, Fe, Co or Ni that is really a metal, or make a real gap far too wide: in one of our tests three times the measured one.", "The remaining notes are on the crystal's structure and ground state.", "In square sheets of Fe in tetrahedra, r²SCAN gives moments that are too large, and often a gap. Real crystals with such sheets are mostly metals, with smaller moments or, as in FeSe and LiFeAs, no magnetic order.", "r²SCAN+rVV10 can choose the wrong magnetic order, or give one to a crystal that really has none."], "caution": "The crystal's structure or ground state is in some doubt; see the notes after the results.", "values": {"band_gap_eV": 2.02, "gap_type": "indirect", "least_direct_gap_eV": 2.24}, "measured": ["Measured on FeS (phase not stated): band gap 0.1 eV.", "Measured on FeS (P-62c): band gap 0.1 eV (p-type).", "Measured on FeS (hexagonal troilite, P-62c): band gap 0.04 eV."], "structure": {"origin_choice": 2, "cell": {"a": 3.824, "c": 5.024}, "sites": [["Fe", "2a", 0.75, 0.25, 0], ["S", "2c", 0.25, 0.25, 0.2506]], "relaxed_in": "r²SCAN+rVV10", "starting_structure": "a measured one from the Crystallography Open Database"}, "ground_state": {"method": "r²SCAN+rVV10", "program": "dft", "energy_above_hull_meV_per_atom": 0, "band_gap_eV": 0.55, "magnetic_order": "antiferromagnetic"}, "notes_on_the_results": {"notes": ["HSE06 was run without symmetry, from five starts, in each of which it was first converged with the atoms moved at random by about 0.03 Å in each coordinate.", "Three of them reached the state that is given.", "That state lies 7.3 meV per atom below the one that HSE06 reaches from the usual start, with symmetry, on the same structure.", "Another start ended 2.4 meV per atom above the given state, with a gap on the k-mesh that is 0.09 eV narrower.", "Further starts, or a larger cell, might reach a lower state.", "The structure wasn't relaxed in HSE06's state, and any distortion would change the gap.", "If that state has less symmetry than the structure, an edge may lie at only some of the k-points that the structure makes equivalent.", "The remaining notes are on the crystal's structure and ground state.", "Its volume ends 8% larger than in the measured structure from which it began, which is beyond the usual error.", "Only estimates put some other structures of this formula higher, so one may still be lower. They rest partly on stored DFT results in the DFT code's r²SCAN, shifted by a fit to the scale of the DFT code's r²SCAN+rVV10, and partly on a structure that a learned potential relaxed, and DFT didn't.", "In its magnetic order, a distortion strains the crystal by up to 2.0%, which is averaged out in the structure that is given."]}, "run_times": {"this_property": ["HSE06 single point with band energies (8 atoms, 48 k-points, bands at 7 k-points, spin-polarised): 2.3 min on 16 vCPUs (AMD EPYC).", "HSE06 single point with band energies (8 atoms, 48 k-points, spin-polarised, from the usual start, bands at 7 k-points): 1.9 min on 16 vCPUs (Intel Xeon).", "HSE06 search for a lower state (8 atoms, 48 k-points, spin-polarised, without symmetry, with all 5 starts and their SCFs on moved atoms, bands at 11 k-points): 12 min on 16 vCPUs (Intel Xeon).", "Together these used 4.3 vCPU-hours."]}}